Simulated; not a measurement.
{"material": "amorphous SiO₂/largely crystalline HfO₂ with an oxide layer of 75% Tb and 25% Y", "family": "dipole layers between amorphous silica and largely crystalline hafnia", "design": {"dopant": "Tb", "codopant": "Y", "share": 25}, "added_cations_1e14_per_cm2": {"Tb": 5.44, "Y": 1.81}, "method": "Learned potentials made this structure. NEP89 quenched the two films, and PET-MAD relaxed them, and then, with every mass set to 25 u, melted the middle of the stack at 5000 K, held it at 3200 K for 4.5 ps, cooled it to 1400 K in 9 ps and then to 100 K, and relaxed it. r²SCAN in our DFT code at 500 eV (PAW, Γ point, dipole correction) then relaxed it for up to 12 steps, towards 0.12 eV/Å. Atoms tagged 0 stayed where the potentials put them, and those tagged 2 moved as one body. The undoped stacks' and crystalline oxides' values were calculated beforehand in our DFT code, with the same PAW files. A threshold shift is the vacuum step of a blank, which is the same stack with a layer of HfO₂, less this stack's. The learned potential is poor for open 4f shells, so it melted Y in place of Tb, and only the DFT relaxation tells the two apart. There Tb is trivalent, with its 4f electrons held in the core, so their levels are left out of the gap.", "check_against_measurements": "This method missed its check: for six elements, differences between mean shifts were 0.32 V off, where 0.25 was allowed and predicting no change gives 0.44. That supports a large change's direction, and not its size. The other quantities are unchecked. No measured shift was compared for Tb. Measured with Y alone, in other stacks: −0.14 V for 0.1 nm of its oxide, and −0.22 V for 0.7 nm (Zheng et al., IEEE Transactions on Electron Devices, 2022).", "limits": "There is no silicon channel, gate metal or fixed charge, and the layer was put at the interface by hand. The potentials have no explicit long-range electrostatics. PET-MAD's energies favour large dipoles more than r²SCAN's do, so it probably exaggerates differences between layers. The slab's free faces can set its gap. The melt's height is fixed by an assumed volume for each oxide, which the added thickness mostly repeats.", "note": "This is one small glass. Its step scatters from glass to glass by 0.6 to 1.2 V, depending on the layer, so only the mean of many is a prediction. A state's shares are as our DFT code divides it among the atoms, and another division would give other shares.", "caution": "Some of these results are doubtful; see the notes after them.", "zero_of_the_shifts": "The blank only adds HfO₂ to HfO₂, which should shift nothing, yet its vacuum step lies 0.26 ± 0.05 V from that of the stack with no layer, for an unknown cause. So the zero of these shifts is unsure by about that much, and those from the blank were mostly more negative than the measured ones.", "threshold_shift_of_all_cells_V": {"mean": -0.45, "standard_error": 0.07, "cells": 126, "mean_from_the_stack_with_no_layer": -0.193}, "r2SCAN": {"vacuum_step_hafnia_less_silica_eV": -0.798, "slab_gap_eV": 4.217, "highest_filled_state_shares": {"Si": 0.0, "O": 0.94, "Hf": 0.03, "Tb": 0.01, "Y": 0.01}, "lowest_empty_state_shares": {"Si": 0.0, "O": 0.41, "Hf": 0.59, "Tb": 0.0, "Y": 0.0}, "threshold_shift_V": -1.034, "largest_force_left_eV_per_angstrom": 0.051, "dopants": {"Tb": {"effective_coordination_number": 5.5, "oxygen_bond_angstrom": 2.295, "share_of_its_oxygens_on_Si": 0.39, "share_of_its_oxygens_on_Hf": 0.64}, "Y": {"effective_coordination_number": 5.39, "oxygen_bond_angstrom": 2.261, "share_of_its_oxygens_on_Si": 0.3, "share_of_its_oxygens_on_Hf": 0.5}}, "Si_O_Si_bridges": 43, "oxygens_on_one_Si": 10, "O_O_bonds": 0}, "structure_from_the_learned_potentials": {"cell_angstrom": [10.5, 10.5, 29.0], "elements": "Si O O O O Si O Si O O O O O O O O Si O O O O Si Si O Si Si Si Si O O O O O O O O O Si O O O Si Si O O O Si O Si Si Si Si O O Si O O O O O O O Si Si O O Si Si O Si O O Hf O O O Hf O O Hf O Hf Hf Hf O O O Hf Hf Hf O O O O O O O O O O O Hf O Hf Hf O O O Hf Hf O Hf O Hf O O O O O Hf Hf O O O O O Hf O O O O Hf Hf O Hf O O O O O O O Hf Hf O O O Tb O O O Tb Tb Tb O Y O Tb O O O Y Tb O", "tags": "11111001100110100000000001110111011111111100100110011011011010110000000121211111112121121212121212212222112111111121222221222111221221112222122211111111111111111111", "positions_angstrom": [[9.179, 0.388, 13.265], [3.455, 4.516, 18.237], [9.065, 9.06, 16.03], [2.92, 7.267, 11.406], [4.186, 0.01, 10.322], [8.188, 0.898, 6.685], [1.486, 5.811, 5.036], [2.842, 0.761, 10.814], [2.377, 8.042, 14.414], [5.612, 6.841, 7.033], [10.018, 4.666, 8.295], [8.261, 3.138, 10.099], [7.122, 6.044, 13.95], [2.063, 1.444, 7.656], [8.767, 9.154, 10.234], [3.98, 1.221, 5.707], [5.26, 0.381, 6.278], [0.76, 6.857, 7.351], [5.217, 0.581, 7.879], [10.128, 4.132, 5.789], [8.543, 2.496, 7.012], [6.962, 6.324, 7.831], [1.515, 7.2, 5.945], [6.756, 0.891, 5.873], [4.861, 9.972, 8.987], [2.421, 5.822, 11.009], [9.569, 2.272, 10.642], [7.396, 2.034, 15.414], [9.312, 0.175, 5.711], [3.04, 2.33, 10.457], [6.922, 4.74, 11.685], [3.674, 4.786, 11.021], [3.102, 7.544, 6.159], [8.006, 7.142, 11.763], [2.496, 0.412, 12.326], [0.66, 3.805, 14.167], [6.258, 9.388, 9.569], [0.227, 4.303, 12.673], [1.708, 0.027, 9.869], [10.301, 1.596, 9.318], [6.745, 5.371, 9.162], [4.606, 2.63, 14.091], [1.259, 4.335, 5.75], [4.125, 8.691, 8.294], [1.567, 5.698, 9.637], [7.865, 5.227, 6.966], [2.407, 1.551, 6.026], [10.482, 8.096, 11.934], [7.849, 5.733, 12.543], [0.943, 5.465, 8.173], [9.067, 4.085, 7.044], [7.734, 9.163, 8.997], [3.886, 1.347, 14.695], [0.387, 9.993, 7.575], [8.965, 8.446, 11.679], [4.015, 4.019, 14.688], [1.448, 0.438, 5.33], [9.153, 1.199, 11.818], [5.579, 3.207, 10.091], [7.754, 7.709, 8.264], [0.132, 3.242, 11.437], [8.077, 10.421, 8.03], [6.928, 4.11, 10.194], [4.24, 3.276, 11.009], [0.643, 8.482, 5.393], [5.111, 9.277, 5.954], [0.287, 9.986, 5.952], [4.492, 8.036, 6.837], [2.027, 2.975, 5.292], [0.948, 0.635, 8.576], [1.867, 4.512, 7.253], [4.622, 2.718, 12.477], [8.47, 9.76, 22.425], [0.752, 6.31, 20.014], [4.589, 9.753, 23.912], [5.967, 2.551, 19.512], [9.833, 0.997, 19.882], [6.754, 1.358, 16.748], [2.111, 9.939, 16.438], [2.136, 6.249, 18.483], [9.297, 5.039, 12.743], [4.914, 8.004, 19.737], [0.635, 0.998, 23.522], [2.303, 9.7, 18.449], [7.355, 1.011, 22.142], [3.49, 6.314, 20.14], [0.7, 10.027, 19.59], [5.887, 1.006, 23.536], [10.093, 4.539, 19.857], [3.227, 6.244, 22.431], [3.467, 9.665, 20.264], [1.78, 9.746, 23.95], [8.743, 6.191, 20.306], [4.589, 6.247, 23.913], [5.995, 6.16, 20.062], [1.782, 6.243, 23.95], [7.474, 6.334, 16.525], [7.034, 6.259, 23.964], [1.784, 2.744, 23.949], [4.482, 6.51, 15.483], [4.639, 4.503, 21.948], [0.637, 7.996, 23.527], [4.635, 1.001, 21.95], [0.636, 4.496, 23.526], [7.451, 6.29, 18.59], [6.19, 2.799, 14.59], [4.592, 2.755, 23.905], [8.216, 3.285, 16.099], [7.596, 2.821, 18.261], [10.076, 8.079, 19.804], [3.564, 8.074, 18.097], [4.681, 1.008, 19.864], [3.496, 2.854, 20.291], [2.172, 2.897, 18.401], [9.882, 1.01, 21.938], [5.865, 10.032, 19.348], [9.887, 8.004, 21.943], [4.64, 7.995, 21.953], [9.84, 9.759, 23.896], [5.886, 4.506, 23.538], [8.472, 6.259, 22.431], [3.234, 1.067, 18.392], [7.357, 8.007, 22.145], [7.035, 2.757, 23.958], [7.032, 9.757, 23.955], [0.895, 4.596, 18.255], [4.863, 4.469, 19.711], [8.785, 9.742, 20.356], [2.108, 0.996, 22.134], [9.841, 6.254, 23.904], [8.652, 2.835, 20.241], [8.47, 2.76, 22.427], [3.225, 9.747, 22.433], [8.739, 1.107, 18.252], [7.966, 7.649, 15.154], [1.66, 6.093, 16.386], [9.884, 4.508, 21.942], [2.113, 7.994, 22.141], [7.357, 4.512, 22.147], [2.109, 4.495, 22.136], [1.317, 2.54, 16.648], [9.843, 2.756, 23.898], [5.888, 8.003, 23.54], [3.225, 2.747, 22.428], [6.376, 8.878, 15.691], [6.181, 7.838, 18.227], [6.214, 4.53, 17.998], [1.761, 1.225, 14.992], [8.465, 9.422, 12.943], [1.0, 8.017, 18.172], [1.479, 5.33, 12.314], [5.962, 4.975, 15.679], [4.254, 8.525, 15.885], [1.86, 8.82, 12.428], [8.838, 4.535, 18.254], [2.676, 5.762, 14.511], [8.768, 7.887, 18.392], [10.249, 4.59, 16.184], [0.694, 2.574, 19.735], [0.159, 0.148, 13.875], [9.779, 6.565, 15.188], [0.576, 8.172, 15.925], [7.461, 9.689, 17.619], [8.249, 1.168, 14.362]]}, "structure_after_r2SCAN": {"cell_angstrom": [10.5, 10.5, 29.0], "elements": "Si O O O O Si O Si O O O O O O O O Si O O O O Si Si O Si Si Si Si O O O O O O O O O Si O O O Si Si O O O Si O Si Si Si Si O O Si O O O O O O O Si Si O O Si Si O Si O O Hf O O O Hf O O Hf O Hf Hf Hf O O O Hf Hf Hf O O O O O O O O O O O Hf O Hf Hf O O O Hf Hf O Hf O Hf O O O O O Hf Hf O O O O O Hf O O O O Hf Hf O Hf O O O O O O O Hf Hf O O O Tb O O O Tb Tb Tb O Y O Tb O O O Y Tb O", "tags": "11111001100110100000000001110111011111111100100110011011011010110000000121211111112121121212121212212222112111111121222221222111221221112222122211111111111111111111", "positions_angstrom": [[9.127, 0.389, 13.083], [3.457, 4.886, 17.8], [9.082, 9.368, 15.657], [2.88, 7.168, 11.655], [4.142, 0.028, 10.308], [8.188, 0.898, 6.685], [1.486, 5.811, 5.036], [2.856, 0.932, 10.725], [2.476, 8.472, 14.117], [5.612, 6.841, 7.033], [10.018, 4.666, 8.295], [8.211, 3.096, 9.902], [7.161, 6.251, 13.64], [2.063, 1.444, 7.656], [8.842, 9.216, 10.13], [3.98, 1.221, 5.707], [5.26, 0.381, 6.278], [0.76, 6.857, 7.351], [5.217, 0.581, 7.879], [10.128, 4.132, 5.789], [8.543, 2.496, 7.012], [6.962, 6.324, 7.831], [1.515, 7.2, 5.945], [6.756, 0.891, 5.873], [4.861, 9.972, 8.987], [2.407, 5.808, 10.973], [9.49, 2.233, 10.472], [7.374, 2.285, 15.067], [9.312, 0.175, 5.711], [3.034, 2.425, 10.153], [6.95, 4.678, 11.574], [3.716, 4.887, 10.722], [3.102, 7.544, 6.159], [8.091, 7.097, 11.408], [2.475, 0.746, 12.248], [0.458, 3.55, 13.906], [6.258, 9.396, 9.582], [0.183, 4.2, 12.467], [1.693, 0.068, 9.896], [10.25, 1.565, 9.185], [6.718, 5.398, 9.138], [4.58, 2.908, 13.821], [1.259, 4.335, 5.75], [4.125, 8.691, 8.294], [1.534, 5.822, 9.618], [7.865, 5.227, 6.966], [2.407, 1.551, 6.026], [10.531, 8.089, 11.807], [7.892, 5.764, 12.308], [0.943, 5.465, 8.173], [9.067, 4.085, 7.044], [7.73, 9.167, 8.974], [3.842, 1.707, 14.541], [0.387, 9.993, 7.575], [9.02, 8.414, 11.514], [4.062, 4.376, 14.266], [1.448, 0.438, 5.33], [9.055, 1.161, 11.623], [5.573, 3.206, 9.867], [7.754, 7.709, 8.264], [0.073, 3.204, 11.195], [8.077, 10.421, 8.03], [6.916, 4.083, 10.076], [4.225, 3.364, 10.742], [0.643, 8.482, 5.393], [5.111, 9.277, 5.954], [0.287, 9.986, 5.952], [4.492, 8.036, 6.837], [2.027, 2.975, 5.292], [0.948, 0.635, 8.576], [1.867, 4.512, 7.253], [4.538, 2.802, 12.206], [8.428, 10.142, 21.983], [0.719, 6.681, 19.584], [4.548, 10.135, 23.469], [5.931, 2.911, 19.102], [9.817, 1.371, 19.446], [6.688, 1.696, 16.416], [2.024, 10.314, 16.07], [2.121, 6.619, 18.051], [9.33, 5.069, 12.544], [4.878, 8.387, 19.312], [0.594, 1.38, 23.08], [2.258, 10.07, 18.036], [7.313, 1.393, 21.699], [3.449, 6.684, 19.709], [0.66, 10.39, 19.172], [5.845, 1.388, 23.093], [10.07, 4.917, 19.422], [3.185, 6.626, 21.988], [3.426, 10.041, 19.842], [1.739, 10.128, 23.507], [8.704, 6.547, 19.872], [4.548, 6.63, 23.47], [5.951, 6.554, 19.643], [1.74, 6.625, 23.507], [7.475, 6.673, 16.142], [6.993, 6.642, 23.521], [1.743, 3.127, 23.506], [4.605, 6.903, 15.089], [4.598, 4.886, 21.505], [0.596, 8.379, 23.084], [4.594, 1.383, 21.508], [0.595, 4.878, 23.083], [7.416, 6.663, 18.174], [6.195, 3.027, 14.199], [4.551, 3.138, 23.462], [8.19, 3.57, 15.684], [7.58, 3.172, 17.878], [10.051, 8.452, 19.374], [3.527, 8.448, 17.685], [4.65, 1.374, 19.431], [3.465, 3.233, 19.861], [2.16, 3.269, 18.011], [9.841, 1.392, 21.496], [5.822, 10.379, 18.946], [9.845, 8.387, 21.5], [4.598, 8.378, 21.511], [9.798, 10.142, 23.454], [5.844, 4.888, 23.095], [8.431, 6.642, 21.988], [3.206, 1.43, 17.979], [7.316, 8.39, 21.703], [6.994, 3.139, 23.515], [6.99, 10.139, 23.512], [0.895, 4.972, 17.839], [4.835, 4.845, 19.29], [8.736, 10.129, 19.9], [2.067, 1.378, 21.692], [9.799, 6.636, 23.462], [8.604, 3.201, 19.8], [8.429, 3.142, 21.984], [3.184, 10.129, 21.99], [8.769, 1.489, 17.794], [7.995, 7.976, 14.766], [1.714, 6.442, 15.935], [9.842, 4.89, 21.499], [2.071, 8.377, 21.698], [7.315, 4.895, 21.704], [2.067, 4.878, 21.693], [1.256, 2.857, 16.324], [9.801, 3.138, 23.456], [5.846, 8.385, 23.097], [3.183, 3.13, 21.985], [6.45, 9.267, 15.275], [6.125, 8.206, 17.77], [6.216, 4.884, 17.626], [1.672, 1.544, 14.606], [8.436, 9.368, 12.785], [0.971, 8.373, 17.753], [1.516, 5.129, 12.193], [5.997, 5.254, 15.334], [4.344, 8.928, 15.562], [1.844, 9.081, 12.161], [8.838, 4.884, 17.804], [2.849, 6.241, 14.082], [8.736, 8.244, 17.986], [10.258, 4.855, 15.808], [0.661, 2.962, 19.333], [0.142, 0.104, 13.57], [9.794, 6.875, 14.784], [0.594, 8.514, 15.512], [7.477, 10.043, 17.233], [8.23, 1.276, 14.122]]}, "notes_on_the_results": {"known_limit": "Where our DFT code holds a lanthanide's 4f shell in the core, it uses pslibrary's PAW files with an added f projector. That projector was set by agreement with VASP, so a repeat in VASP isn't wholly independent. "}, "run_times": ["melt and quench of 2 cells with the learned potential PET-MAD, 64 runs (164 atoms): 2,499 to 4,549 s each on 4 vCPUs (AMD EPYC, Intel Xeon).", "r²SCAN relaxation in our DFT code, 127 runs (164 atoms): 147 to 1,082 s each on 16 vCPUs (AMD EPYC, Intel Xeon).", "HSE06 single point in our DFT code, 4 runs (164 atoms): 562 to 1,181 s each on 16 vCPUs (AMD EPYC, Intel Xeon)."]}